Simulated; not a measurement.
{"formula": "Y2PdCuAl4", "space_group": "Amm2", "property": "electric field gradients and quadrupole couplings", "method": {"name": "r²SCAN", "program": "our DFT code", "known_error": "In our tests on 74 crystals, 83 quadrupole couplings of various elements lay typically 10% from the measured ones, and within 25% four times in five, though small ones can be far off."}, "notes": ["The gradients are for atoms at rest. Vzz is the tensor's principal value of largest size. A coupling is the size of eQVzz/h, for the isotope's tabulated quadrupole moment Q (Stone, IAEA, INDC(NDS)-0833, 2021). A site's number counts its element's sites in the structure's order.", "The gradient at Pd is what is left of large parts that cancel. In our repeats of gradients over 0.3 × 10²¹ V/m² that passed our other checks, our DFT code's and VASP's sizes differed by over a quarter at 3 of 36 sites of Pd and 12 of 55 of Pt."], "caution": "Some of these results are doubtful; see the notes after them.", "structure": {"cell": {"a": 6.823, "b": 4.244, "c": 10.228}, "sites": [["Y", "2a", 0, 0, 0], ["Y", "2b", 0.5, 0, 0.14], ["Pd", "2a", 0, 0, 0.2807], ["Cu", "2b", 0.5, 0, 0.8591], ["Al", "4c", 0.1991, 0, 0.7155], ["Al", "4c", 0.3065, 0, 0.4258]], "relaxed_in": "r²SCAN", "starting_structure": "a calculated one from the Open Quantum Materials Database"}, "values": {"sites": {"Y1": {"Vzz_1e21_V_per_m2": 6.71, "asymmetry": 0.97}, "Y2": {"Vzz_1e21_V_per_m2": -3.84, "asymmetry": 1.0}, "Pd": {"Vzz_1e21_V_per_m2": 5.27, "asymmetry": 0.06, "isotope": "105Pd", "quadrupole_coupling_size_MHz": 84.1, "highest_NQR_line_MHz": 25.2}, "Cu": {"Vzz_1e21_V_per_m2": 2.61, "asymmetry": 0.35, "Vzz_axis": "along a", "isotope": "63Cu", "quadrupole_coupling_size_MHz": 13.9, "highest_NQR_line_MHz": 7.08}, "Al1": {"Vzz_1e21_V_per_m2": 2.09, "asymmetry": 0.17, "isotope": "27Al", "quadrupole_coupling_size_MHz": 7.42, "highest_NQR_line_MHz": 2.21}, "Al2": {"Vzz_1e21_V_per_m2": 1.49, "asymmetry": 0.7, "isotope": "27Al", "quadrupole_coupling_size_MHz": 5.28, "highest_NQR_line_MHz": 1.47}}}, "ground_state": {"method": "r²SCAN", "program": "our DFT code", "energy_above_hull_meV_per_atom": 7, "magnetic_order": "none"}, "notes_on_the_results": {"notes": ["By Löwdin's projections, Cu's d orbitals hold 9.66 electrons, and dxy + dx²−y² − (dxz + dyz)/2 − dz² is +0.01, with z along the axis of Vzz. These counts move charge from anions to cations, so they compare only between sites with like neighbours, and to about 0.03 electron. A positive imbalance makes Vzz more positive, but uneven p orbitals, which aren't counted, often outweigh it.", "At Y1, Y2, Pd, Al1 and Al2, a coarser mesh of k-points may change the gradient by up to a quarter, or by 0.04 × 10²¹ V/m² where it is small.", "Where the asymmetry is near 1, Vzz's sign and axis say little."]}, "run_times": {"this_property": ["Our DFT code, r²SCAN single point with electric field gradients, 2 runs (8 atoms): 17 s (1,344 k-points) and 25 s (2,560 k-points) on 16 vCPUs (AMD EPYC).", "Our DFT code, r²SCAN single point (8 atoms, 576 k-points): 32 s on 4 vCPUs (AMD EPYC).", "Together these used 13 vCPU-minutes."]}}